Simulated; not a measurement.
{"formula": "Sr4IrO6", "space_group": "R-3c", "property": "vacancy", "of": {"defect": "Sr vacancy", "site": ["Sr", "6a", 0, 0, 0.25], "charge": 0}, "method": {"name": "r²SCAN supercell, relaxed in a fixed cell", "program": "dft", "known_error": "In 25 pure metals the vacancy's energy was 0.3 eV from the measured one on average and up to 1.1 eV off, and five vacancies other than O's in compounds with a gap were 0.2 to 1.1 eV too low; no alloy or metallic compound was checked, and of magnetic compounds only two oxides, whose O vacancies were 0.3 and 0.9 eV too high."}, "notes": ["It is in a ferromagnetic supercell of 88 atoms that repeats every 11.9 Å.", "In the compound the chemical potential of Sr is at most its element's, and wherever it is lower, the vacancy costs less by as much.", "Only the neutral defect was calculated, though in a crystal with a gap a charged one may cost less.", "An element's sites are numbered in the order in which the structure lists them.", "The values leave out spin–orbit coupling.", "The remaining notes are on the crystal's structure and ground state.", "The magnetic orders were compared without spin–orbit coupling, which is strong on Ir, and can change which is lowest.", "r²SCAN can choose the wrong magnetic order, or give one to a crystal that really has none."], "caution": "The crystal's structure or ground state is in some doubt; see the notes after the results.", "structure": {"cell": {"a": 9.759, "c": 11.85}, "sites": [["Sr", "6a", 0, 0, 0.25], ["Sr", "18e", 0.3659, 0, 0.25], ["Ir", "6b", 0, 0, 0], ["O", "36f", 0.0269, 0.1846, 0.4008]], "relaxed_in": "r²SCAN", "starting_structure": "a measured one from the Crystallography Open Database"}, "values": {"formation_energy_with_its_atom_put_in_its_element_eV": 4.75, "the_same_with_no_atom_moved_eV": 5.8, "element_as": "fcc Sr (space group Fm-3m, ferromagnetic in r²SCAN, unlike the real metal; the moments lower that metal by about 8 meV per Sr atom)", "change_of_net_moment_muB": 2.0}, "ground_state": {"method": "r²SCAN", "program": "dft", "energy_above_hull_meV_per_atom": 0, "magnetic_order": "ferromagnetic", "kind_of_order_is_decided_in_this_method": false}, "notes_on_the_results": {"notes": ["Of the sites that DFT relaxed, the cheapest is Sr1.", "Relaxing moves the nearest atoms: 6 O by 0.03 Å outwards on average.", "The crystal's gap in r²SCAN is 0.15 eV, and the vacancy leaves no level deep in it, and no free electrons or holes.", "A learned potential (PET-OMat) gave DFT its first guess, and found no other low minimum by pushing the atoms around this vacancy. Four further starting structures for DFT, on one of the sites, had a new bond between two of the vacancy's anions. Those gave no clearly lower form. Also relaxed: Sr1 from a starting structure with bonded anions, 3.49 eV higher (its largest move is O's 1.11 Å, its shortest new contact is O–O at 1.47 Å and its highest filled level lies about 0.0 eV above the valence band); Sr1 from a starting structure with bonded anions, 3.57 eV higher (its largest move is O's 1.13 Å and its shortest new contact is O–O at 1.47 Å). Further sites were relaxed only with that potential, which puts Sr2 and another Sr2 higher, though it can misrank them.", "The remaining notes are on the crystal's structure and ground state.", "The magnetic order is undecided, since the lowest states are too close to rank with confidence.", "The gap depends on the order: in r²SCAN and on the same k-points, another state, with opposed spins and no net moment, has a gap that is 0.13 eV wider.", "A distortion to a lower symmetry strains the crystal by up to 0.9% and shifts atoms by up to 0.04 Å, which is averaged out in the structure that is given.", "Without a U, the gap in r²SCAN of a compound with moments on an open d shell can be several times too narrow."]}, "run_times": {"this_property": ["The learned potential PET-OMat, relaxations of a supercell with a vacancy (87 atoms, 3 defect positions): 59 s on 16 vCPUs (AMD EPYC).", "r²SCAN relaxation in a fixed cell, 7 runs (8 k-points, spin-polarised): from 2.3 min (88 atoms, 5 steps) to 8.4 min (87 atoms, 16 steps) on 16 vCPUs (AMD EPYC), summing to 36 min.", "r²SCAN single point, 8 runs (87 atoms, spin-polarised): from 70 s (8 k-points) to 4.7 min (36 k-points) on 16 vCPUs (AMD EPYC), summing to 15 min.", "r²SCAN single point, 2 runs (22 atoms, spin-polarised): 23 s (32 k-points) and 43 s (144 k-points) on 4 vCPUs.", "Together these used 14 vCPU-hours.", "Its runs, timed or not, include those on the perfect crystal, but not any shared ones behind its element's energy."]}}